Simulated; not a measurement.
{"formula": "Cs2CdI2Cl2", "space_group": "I4/mmm", "property": "effective masses", "method": {"name": "r²SCAN+rVV10 without spin–orbit coupling or phonons, as the bare bands' conductivity masses, averaged over each edge's carriers at 300 K", "program": "The DFT code and BoltzTraP2 26.3.1", "known_error": "We have no test on bands as narrow as its holes', whose masses depend strongly on the functional, and whose real carriers often hop as small polarons, while in our tests the electrons' masses of 12 semiconductors were 8% off HSE06's."}, "notes": ["A carrier's mass is the harmonic mean over directions.", "The distance to the next band is the least at one k-point, among the states within 0.1 eV of the edge.", "Spin–orbit coupling on its heavy atoms can change the masses markedly.", "Coordinates of k are in the reciprocal axes of the conventional cell.", "The remaining notes are on the crystal's structure and ground state.", "The gap of a halide in r²SCAN+rVV10 is typically 25 to 35% too narrow, by our tests.", "With spin–orbit coupling a gap in r²SCAN+rVV10 is usually too narrow, so it needn't be nearer the real one than the gap without."], "values": {"electron_mass_mₑ": 0.46, "electron_masses_by_direction_mₑ": {"in the ab plane": 0.47, "along c": 0.46}, "electron_density_of_states_mass_mₑ": 0.45, "effective_density_of_conduction_states_at_300_K_per_cm3": 7.6e+18, "conduction_bottom_at": "Γ", "distance_to_the_next_conduction_band_eV": 2.63, "hole_mass_mₑ": 3.1, "hole_masses_by_direction_mₑ": {"in the ab plane": 2.7, "along c": 4.4}, "hole_density_of_states_mass_mₑ": 10, "effective_density_of_valence_states_at_300_K_per_cm3": 8e+20, "valence_top_at": "zone-boundary point k = (0.5, 0.5, 0)", "distance_to_the_next_valence_band_eV": 0.0}, "structure": {"cell": {"a": 5.416, "c": 18.106}, "sites": [["Cs", "4e", 0, 0, 0.3726], ["Cd", "2a", 0, 0, 0], ["I", "4e", 0, 0, 0.1605], ["Cl", "4c", 0, 0.5, 0]], "relaxed_in": "r²SCAN+rVV10", "starting_structure": "a calculated one, made by putting other elements into a structure from the Materials Project or the Crystallography Open Database and relaxing it with the learned potential PET-OMat"}, "ground_state": {"method": "r²SCAN+rVV10", "program": "dft", "energy_above_hull_meV_per_atom": 0, "magnetic_order": "none"}, "notes_on_the_results": {"notes": ["The valence band comes within 0.02 eV of its top at Γ too."]}, "run_times": {"this_property": ["r²SCAN+rVV10 single point with band energies, 3 runs (7 atoms, 36 k-points): from 6 s (bands at 1 k-point) to 12 s (bands at 52 k-points) on 4 vCPUs, summing to 27 s.", "r²SCAN+rVV10 single point with band energies, 4 runs (7 atoms, 36 k-points): from 6 s (bands at 182 k-points) to 12 s (bands at 320 k-points) on 16 vCPUs (AMD EPYC), summing to 35 s.", "BoltzTraP2, band interpolation and Boltzmann transport (7 atoms, 6 bands, 482 irreducible k-points): 11 s on 4 vCPUs (AMD EPYC).", "Together these used 12 vCPU-minutes."]}}